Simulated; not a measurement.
{"formula": "BaV2O6·H2O", "space_group": "P2_12_12_1", "property": "an insulator's optical gap, which is its quasiparticle gap less the exciton's binding", "method": {"name": "G₀W₀ with the Bethe–Salpeter equation, starting from the crystal as relaxed in r²SCAN", "program": "dft", "as_run": ["Optical gap by G₀W₀ and the Bethe–Salpeter equation, in the DFT code, from r²SCAN's states on its structure from r²SCAN. Spin–orbit coupling, phonons and the ions' screening are left out."], "by_quantity": ["optical gap: G₀W₀ and the Bethe–Salpeter equation, for the lowest exciton, which may be dark or indirect"], "in_general": "The lowest singlet exciton's binding energy is taken off G₀W₀'s gap from r²SCAN. Spin–orbit coupling, phonons and the ions' screening are left out. The result missed 45 measured optical gaps above 3 eV by 0.4 eV on average, against HSE06's 0.8. It averaged 0.3 eV too low above 5 eV. Those tests extrapolated the basis, where this calculation takes the DFT code's correction for it, and their errors needn't hold where compact d or f levels form a band edge. The DFT code calculates the quasiparticle levels and solves the equation. Our own scripts extrapolate both in k-points, apply the DFT code's correction for the incomplete basis, subtract the binding from the gap, and use the Wannier–Mott formula for an exciton that is too wide.", "caveats": ["No parameter was fitted to measurement, but r²SCAN is G₀W₀'s usual start here because it came nearest to measured gaps in tests, which may have included this crystal."]}, "notes": ["Optical gap by G₀W₀ and the Bethe–Salpeter equation, in the DFT code, from r²SCAN's states on its structure from r²SCAN. Spin–orbit coupling, phonons and the ions' screening are left out."], "caution": "Some of these results are doubtful; see the notes after them.", "structure": {"cell": {"a": 7.39, "b": 8.996, "c": 9.797}, "sites": [["Ba", "4a", 0.237, 0.1051, 0.4737], ["V", "4a", 0.0308, 0.7708, 0.6769], ["V", "4a", 0.2215, 0.4971, 0.4918], ["O", "4a", 0.0075, 0.2373, 0.6607], ["O", "4a", 0.0558, 0.5956, 0.5911], ["O", "4a", 0.1023, 0.3818, 0.3954], ["O", "4a", 0.1051, 0.8598, 0.3353], ["O", "4a", 0.1419, 0.6041, 0.0848], ["O", "4a", 0.1573, 0.3734, 0.8896], ["O", "4a", 0.2139, 0.8733, 0.6705], ["H", "4a", 0.0156, 0.8719, 0.2628], ["H", "4a", 0.152, 0.7599, 0.3258]], "relaxed_in": "r²SCAN", "starting_structure": "one from the Crystallography Open Database (Avtamonova et al., Izvestiya Akademii Nauk SSSR, Neorganicheskie Materialy, 1988), to which we added H by geometry"}, "values": {"optical_gap_by_G₀W₀_and_the_Bethe–Salpeter_equation_in_eV": 3.45, "energy_of_the_lowest_direct_exciton_by_G₀W₀_and_the_Bethe–Salpeter_equation_in_eV": 3.49, "excess_of_the_least_direct_gap_over_the_band_gap_by_G₀W₀_before_the_exciton_in_eV": 0.04, "binding_energy_of_the_exciton_that_the_optical_gap_counts_in_eV": 1.93, "band_gap_by_G₀W₀_before_the_exciton_in_eV": 5.38, "is_found_to_have_a_dark_or_weak_lowest_exciton_with_no_bright_line_within_0.4_eV_(counted_as_no_if_its_brightness_isn't_calculated)": false}, "notes_on_the_results": {"notes": ["Band gap by G₀W₀: 5.38 eV, indirect, from Γ to the zone-boundary point k = (0.5, 0.5, 0). The least direct gap is 5.42 eV, at the zone-boundary point k = (0.5, 0.5, 0). Other k-points, in another valley or along a flat band, lie so near an edge in energy that whether the gap is direct is too close to tell. Taken at face value, the valence band is 0.04 eV lower at the zone-boundary point k = (0.5, 0.5, 0) than at Γ, and the conduction band is 0.02 eV higher at the zone-boundary point k = (0.5, 0, 0) than at the zone-boundary point k = (0.5, 0.5, 0). Here k is in the reciprocal axes of the conventional cell.", "On r²SCAN's bands, all moved by one shift, the equation binds the lowest singlet exciton by 1.99 eV below the least direct gap, with an electronic permittivity of 3.14 in the random-phase approximation, after numerical corrections to the 1.74 and 1.74 eV that meshes of 12 and 36 k-points give. On G₀W₀'s own levels, by a run on a coarse mesh, that becomes 1.93 eV.", "The lowest singlet is dark or weak. It sets the optical gap all the same, since it can still absorb a little, by itself or with a phonon. Where the first bright line lies isn't settled.", "Optical gap: 3.45 eV, with a numerical error of about 0.29 eV. That error's share from the basis isn't measured for this crystal, but is taken as 40% of G₀W₀'s correction for it, and at least 0.25 eV. The binding energy is taken off the band gap, which lies a little under the least direct one.", "The compact d levels of V converge very slowly with the basis in GW, so where they form a band edge, the gap rests on the DFT code's correction for that basis, and may be off by a few tenths of an eV. But its accuracy isn't established for V, where the error may be larger."], "on_the_method": {"caveats": ["The compact d levels of V converge very slowly with the basis in GW, so where they form a band edge, the gap rests on the DFT code's correction for that basis, and may be off by a few tenths of an eV. But its accuracy isn't established for V, where the error may be larger."], "uncertainty_of_the_calculation": {"optical gap": "0.29 eV"}}}, "run_times": {"this_calculation": ["G₀W₀@r²SCAN quasiparticle energies with their ground state (48 atoms, 4 k-points, 1,639 bands, 100 eV screening cutoff): 55 s on 16 vCPUs (AMD EPYC).", "G₀W₀@r²SCAN quasiparticle energies with their ground state (48 atoms, 12 k-points, 1,639 bands, 100 eV screening cutoff): 4.5 min on 60 vCPUs (AMD EPYC).", "G₀W₀@r²SCAN quasiparticle energies without the basis correction, with their ground state (48 atoms, 12 k-points, 1,639 bands, 100 eV screening cutoff): 5.1 min on 16 vCPUs (Intel Xeon).", "G₀W₀@r²SCAN quasiparticle energies with the basis correction, with their ground state (48 atoms, 12 k-points, 1,032 bands, 100 eV screening cutoff): 3.9 min on 16 vCPUs (Intel Xeon).", "r²SCAN single point with band energies, 3 runs (48 atoms): from 19 s (3×3×3 k-mesh, bands at 4 k-points) to 55 s (72 k-points, bands at 53 k-points) on 16 vCPUs, summing to 1.8 min.", "r²SCAN DFPT permittivity and Born charges with their ground state (48 atoms, 24 k-points): 7.9 min on 16 vCPUs (AMD EPYC).", "BSE@r²SCAN singlet and triplet excitons with their ground state and RPA screening, 3 runs (48 atoms, 37 valence and 12 conduction bands, 523 empty bands in the screening, 50 eV screening cutoff): from 3.1 min (12 k-points) to 15 min (36 k-points) on 16 vCPUs, summing to 24 min.", "BSE@r²SCAN singlet and triplet excitons with their ground state and RPA screening (48 atoms, 12 k-points, 66 valence and 40 conduction bands, 1,707 empty bands in the screening, 110 eV screening cutoff): 21 min on 32 vCPUs (AMD EPYC).", "BSE@G₀W₀@r²SCAN singlet exciton with its quasiparticle energies and ground state (48 atoms, 12 k-points, 37 valence and 12 conduction bands, 1,479 empty bands in the screening, 100 eV screening cutoff): 40 min on 16 vCPUs (AMD EPYC).", "Together these used 38 vCPU-hours."]}}